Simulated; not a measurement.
{"formula": "ZnS", "space_group": "P3m1", "property": "spin–orbit splittings at the band edges", "method": {"name": "r²SCAN with spin–orbit coupling", "program": "dft", "known_error": "In our tests on 11 semiconductors with no atom heavier than tellurium, r²SCAN's split-off energies were typically 5% under the measured ones (in Carrier and Wei, arXiv:cond-mat/0403409), while its gaps are usually too narrow, and its spin splittings have had only one test against measurement (Sakano et al., arXiv:1205.3005)."}, "notes": ["The bands, and so the gap, were made self-consistent with spin–orbit coupling, with no atom moved.", "The remaining notes are on the crystal's structure and ground state.", "The gap in r²SCAN is typically 20 to 30% too narrow, by our tests."], "structure": {"cell": {"a": 3.81, "c": 62.276}, "sites": [["Zn", "1a", 0, 0, 0], ["Zn", "1a", 0, 0, 0.1001], ["Zn", "1a", 0, 0, 0.25], ["Zn", "1a", 0, 0, 0.4], ["Zn", "1a", 0, 0, 0.55], ["Zn", "1a", 0, 0, 0.6999], ["Zn", "1a", 0, 0, 0.8], ["Zn", "1b", "1/3", "2/3", 0.05], ["Zn", "1b", "1/3", "2/3", 0.2], ["Zn", "1b", "1/3", "2/3", 0.35], ["Zn", "1b", "1/3", "2/3", 0.4501], ["Zn", "1b", "1/3", "2/3", 0.6], ["Zn", "1b", "1/3", "2/3", 0.75], ["Zn", "1b", "1/3", "2/3", 0.9], ["Zn", "1c", "2/3", "1/3", 0.1501], ["Zn", "1c", "2/3", "1/3", 0.3], ["Zn", "1c", "2/3", "1/3", 0.5], ["Zn", "1c", "2/3", "1/3", 0.65], ["Zn", "1c", "2/3", "1/3", 0.85], ["Zn", "1c", "2/3", "1/3", 0.95], ["S", "1a", 0, 0, 0.0375], ["S", "1a", 0, 0, 0.1376], ["S", "1a", 0, 0, 0.2875], ["S", "1a", 0, 0, 0.4375], ["S", "1a", 0, 0, 0.5875], ["S", "1a", 0, 0, 0.7374], ["S", "1a", 0, 0, 0.8375], ["S", "1b", "1/3", "2/3", 0.0876], ["S", "1b", "1/3", "2/3", 0.2375], ["S", "1b", "1/3", "2/3", 0.3874], ["S", "1b", "1/3", "2/3", 0.4875], ["S", "1b", "1/3", "2/3", 0.6375], ["S", "1b", "1/3", "2/3", 0.7875], ["S", "1b", "1/3", "2/3", 0.9375], ["S", "1c", "2/3", "1/3", 0.1875], ["S", "1c", "2/3", "1/3", 0.3375], ["S", "1c", "2/3", "1/3", 0.5375], ["S", "1c", "2/3", "1/3", 0.6874], ["S", "1c", "2/3", "1/3", 0.8874], ["S", "1c", "2/3", "1/3", 0.9875]], "relaxed_in": "r²SCAN", "starting_structure": "a calculated one from the Materials Project"}, "values": {"r²SCAN_gap_without_the_coupling_eV": 2.71, "r²SCAN_gap_with_the_coupling_eV": 2.7, "valence_top_at": "Γ", "conduction_bottom_at": "Γ", "valence_spin_splitting_meV": 0, "valence_spin_splitting_coefficient_α_eV_Å": "under 0.05", "conduction_spin_splitting_meV": 0, "conduction_spin_splitting_coefficient_α_eV_Å": "under 0.05"}, "measured": ["Measured on ZnS (phase not stated): band gap 3.7 eV (298 K).", "Measured on ZnS (F-43m): band gap 3.7 eV (295 K, optical transmission).", "Measured on ZnS (phase not stated): band gap 3.68 eV (300 K)."], "ground_state": {"method": "r²SCAN", "program": "dft", "energy_above_hull_meV_per_atom": 0, "magnetic_order": "none"}, "notes_on_the_results": {"notes": ["Without the coupling, the conduction edge at Γ has three levels within 194 meV. With it, the second pair of levels there lies 177 meV higher than the first, and the third 194 meV higher. The closest fit to one threefold level has a split-off energy of under 1 meV. That doesn't count as a value, since unrelated levels can fit so small an energy by chance.", "Without the coupling, the valence edge isn't a threefold level that lies clear of the other bands, so it gets no split-off energy.", "Spins at the valence edge: the band's two branches lie within 1 meV of each other. Near Γ they have no splitting that is linear in k, or one with a coefficient under 0.05 eV Å.", "Spins at the conduction edge: the band's two branches lie within 1 meV of each other. Near Γ they have no splitting that is linear in k, or one with a coefficient under 0.05 eV Å."]}, "run_times": {"this_property": ["r²SCAN+SOC single point with band energies (40 atoms, 36 k-points, with a search for the band edges over many further k-points): 3.4 min on 16 vCPUs (AMD EPYC)."]}}